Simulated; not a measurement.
{"formula": "SrGa2I6", "space_group": "R3", "property": "refractive index and optical absorption", "method": {"name": "r²SCAN+rVV10 by independent particles, moved to HSE06's gap, without excitons, local fields, phonons or spin–orbit coupling", "program": "dft", "known_error": "In our tests on 54 crystals with direct gaps over 1.2 eV, it missed the refractive index measured below the gap by 3% on average, while Abbe numbers were about a quarter too high, and absorption near the edge was often only half the measured."}, "notes": ["Local fields would lower the index and the absorption most for light polarised perpendicular to its layers. In our tests on four layered semiconductors, that index less the one within the layers was 0.2 to 0.6 too high, so a large birefringence may be half the real one, and a small one many times too small or of the wrong sign. If p, d or f levels of I form a band edge, spin–orbit coupling mixes them, which can brighten a weak or forbidden transition, though not one that parity forbids, and can shrink the spread between polarisations.", "The onsets share the error of HSE06's gap. In our tests on 31 oxides and halides of Zn, Cd, Ga, In, Ge, Sn or Sb, HSE06's gap was nearly always narrower than the measured one, by 0.55 eV on average.", "Coordinates of k are in the reciprocal axes of the conventional cell.", "The remaining notes are on the crystal's structure and ground state.", "The gap of a halide in r²SCAN+rVV10 is typically 25 to 35% too narrow, by our tests."], "caution": "Some of these results are doubtful; see the notes after them.", "values": {"refractive_index_at_long_wavelengths": 2.07, "electronic_permittivity": 4.3, "refractive_index_at_589_nm": 2.17, "refractive_index_at_589_nm_by_polarisation": {"across c": 2.18, "along c": 2.15}, "birefringence_at_long_wavelengths": 0.053, "birefringence_at_589_nm": 0.031, "abbe_number": 14, "onset_of_direct_absorption_at_1_per_μm_eV": 3.51, "onset_above_band_gap_eV": 0.11, "onset_of_direct_absorption_at_10_per_μm_eV": 3.53, "direct_absorption_at_589_nm_per_μm": 0, "efficiency_of_an_ideal_solar_cell_0.5_μm_thick_by_direct_absorption_percent": 1.2}, "structure": {"cell": {"a": 7.452, "c": 23.269}, "sites": [["Sr", "3a", 0, 0, 0], ["Ga", "3a", 0, 0, 0.2811], ["Ga", "3a", 0, 0, 0.384], ["I", "9b", 0.003, 0.3426, 0.091], ["I", "9b", 0.0051, 0.6652, 0.9077]], "relaxed_in": "r²SCAN+rVV10", "starting_structure": "a calculated one from the Open Quantum Materials Database"}, "ground_state": {"method": "r²SCAN+rVV10", "program": "dft", "energy_above_hull_meV_per_atom": 0, "magnetic_order": "none"}, "notes_on_the_results": {"notes": ["Every transition is moved up by 0.54 eV, which makes the least direct gap 3.51 eV, as in HSE06. The band gap in HSE06 is 3.40 eV, and without phonons nothing is absorbed between the two.", "The transition across r²SCAN+rVV10's least direct gap, at a point near k = (0.22, 0.39, 0.93), is weak: its Kane energy 2|p|²/m is 0.85 eV, as a mean over polarisations (0.00 across c and 2.6 along c). The first transition at that point whose mean Kane energy is 1 eV or more lies 1.48 eV higher. But absorption is strong just above that gap, so the transition across the least direct gap doesn't describe the edge.", "Some polarisation reaches 1 per μm at 3.51 eV, and at 4.14 eV all of them do, a spread of 0.63 eV. By axis, it is first reached at 4.09 eV across c and 3.51 eV along c. In between, the strongest absorption falls back to 1.0 per μm, at 4.08 eV.", "Up to 11 eV, the mean ε₂, smoothed by 0.1 eV, has 5 peaks, of which the lowest in energy and the most prominent are 2.7 at 3.7 eV, 5.7 at 5.2 eV, 7.0 at 6.3 eV and 5.8 at 7.2 eV.", "Spin–orbit coupling, which is left out, narrows the least direct gap by 0.11 eV, and may move the onsets by as much."]}, "run_times": {"this_property": ["HSE06 single point with band energies (9 atoms, 25 k-points, bands at 6 k-points): 64 s on 16 vCPUs (Intel Xeon).", "r²SCAN+rVV10 single point with independent-particle optics (9 atoms, 4×4×4 k-mesh, 137 bands, k·p interpolation between the k-points): 32 s on 4 vCPUs (AMD EPYC).", "r²SCAN+rVV10 single point with independent-particle optics (9 atoms, 4×4×4 k-mesh, 1 k-point for the optics, 30 empty bands): 36 s on 4 vCPUs (AMD EPYC).", "Together these used 22 vCPU-minutes."]}}